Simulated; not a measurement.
{"formula": "TmCuS2", "space_group": "Pnma", "property": "dielectric response", "method": {"name": "r²SCAN perturbation theory, at 0 K", "program": "our DFT code", "known_error": "In our tests against measurements, in r²SCAN, electronic permittivities over 5, in transition metals' compounds, were typically 16% too high (12 crystals), and static ones under 20 in those compounds were 13% off (10, mostly measured at room temperature), but no tested crystal had 4f in the core without being an oxide."}, "notes": ["Our six compounds of Cu had electronic permittivities 15 to 38% too high.", "The indices and the reflectance, at normal incidence, hold well below the gap and above the vibrations, and the polarisability is by Clausius and Mossotti's relation. A single permittivity is a mean over directions, and the single index and the reflectance follow from the mean electronic permittivity. The principal indices are listed lowest first, and the birefringence is their spread.", "Tensors have x along a and y in the plane of a and b, and a Born tensor is that of the atom at its site's listed position, with a row for each direction of the field. An element's sites are numbered in the structure's order.", "The listed frequencies are harmonic, at Γ and transverse, with each degenerate set given once. Stability away from Γ wasn't calculated.", "The remaining notes are on the crystal's structure and ground state.", "Tm is calculated as trivalent, with its 4f electrons held in the core, so their moment and levels are left out. Its PAW file is pslibrary's, regenerated with an added f projector that was set by agreement with VASP.", "Tm's empty 4f level may really lie below the conduction band, and narrow the gap.", "r²SCAN puts Cu's and Ag's filled d levels too high, so such a compound's gap is typically 0.6 to 1.1 eV too narrow, and can close."], "values": {"static_permittivity": 14.2, "electronic_permittivity": 7.08, "ionic_permittivity": 7.17, "refractive_index": 2.66, "principal_refractive_indices": [2.545, 2.713, 2.719], "birefringence": 0.174, "reflectance_below_the_gap": 0.206, "electronic_polarisability_Å3_per_formula_unit": 12.8, "static_permittivity_tensor": [[13.6, 0, 0], [0, 16.0, 0], [0, 0, 13.1]], "electronic_permittivity_tensor": [[6.48, 0, 0], [0, 7.36, 0], [0, 0, 7.39]], "born_charges_e": [{"site": "Tm", "mean": 4.1, "tensor": [[3.99, 0, 0.27], [0, 4.37, 0], [0.35, 0, 3.92]]}, {"site": "Cu", "mean": 0.62, "tensor": [[0.56, 0, -0.02], [0, 0.75, 0], [-0.01, 0, 0.55]]}, {"site": "S1", "mean": -2.41, "tensor": [[-2.54, 0, -1.05], [0, -2.44, 0], [-0.97, 0, -2.24]]}, {"site": "S2", "mean": -2.31, "tensor": [[-2.01, 0, -0.27], [0, -2.69, 0], [-0.09, 0, -2.23]]}], "infrared_active_frequencies_cm-1": [66, 68, 76, 90, 100, 124, 147, 194, 209, 221, 243, 243, 246, 257, 274, 332, 352], "permittivity_that_each_adds": [0.04, 0.03, 0.18, 0.62, 0.14, 0.09, 0.12, 2.76, 1.27, 1.08, 0.11, 0.1, 0.11, 0.06, 0.18, 0.12, 0.17], "other_optical_frequencies_cm-1": [37, 54, 63, 68, 69, 78, 79, 86, 86, 88, 92, 106, 129, 138, 200, 217, 233, 233, 239, 239, 242, 243, 247, 249, 322, 322, 329, 372], "highest_polar_longitudinal_frequency_cm-1": 373}, "structure": {"cell": {"a": 13.209, "b": 3.896, "c": 6.201}, "sites": [["Tm", "4c", 0.1341, 0.25, -0.0004], ["Cu", "4c", 0.455, 0.25, 0.1201], ["S", "4c", 0.2948, 0.25, 0.2607], ["S", "4c", 0.4601, 0.25, 0.7425]], "relaxed_in": "r²SCAN", "starting_structure": "a measured one from the Crystallography Open Database"}, "ground_state": {"method": "r²SCAN", "program": "our DFT code", "energy_above_hull_meV_per_atom": 0, "magnetic_order_without_4f_moments": "none"}, "notes_on_the_results": {"notes": ["Of the 7.17 that the ions add to the mean permittivity, 2.76 comes from the vibration at 194 cm⁻¹ (kinetic energy 80% S and 17% Tm), 1.27 from that at 209 cm⁻¹ (77% S and 15% Cu) and 1.08 from that at 221 cm⁻¹ (72% S, 17% Cu and 10% Tm). The lowest vibration that adds 0.1 or more is at 76 cm⁻¹ (81% Cu and 17% S), and adds 0.18. The polar vibrations' mean frequency, weighted by what each adds and taken over inverse squares, is 163 cm⁻¹. That leaves out those under 76 cm⁻¹, which together add only 0.06.", "The lowest optical vibration's kinetic energy is 52% Tm, 31% Cu and 16% S, and the highest one's 92% S.", "The structure's symmetry forbids piezoelectricity."]}, "run_times": {"this_property": ["Our DFT code, r²SCAN DFPT Γ-point phonons, permittivity and Born charges with their ground state (16 atoms, 48 k-points, 384-point k-mesh for the field's response in a reduced basis): 14 min on 16 vCPUs (Intel Xeon)."]}}